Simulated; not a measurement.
{"formula": "TaFePd6", "space_group": "P4/mmm", "property": "magnetic moments under pressure", "method": {"name": "r²SCAN, from cells of slightly less and more volume with the shape and atoms relaxed, at 0 K", "program": "dft", "known_error": "In our tests of r²SCAN on three strongly magnetic metals, the net moment's fall with pressure was within 12% of the measured one in two of them, but three times too small in YFe₂, and in 29 crystals whose d ln m/d ln V was 1 or more, another meta-GGA found no magnetic order in half, and typically differed by a factor of two in the rest."}, "notes": ["The values leave out spin–orbit coupling.", "The remaining notes are on the crystal's structure and ground state.", "r²SCAN can give a metal moments that are too large, or that the real one lacks, and can choose the wrong order."], "caution": "Some of these results are doubtful; see the notes after them.", "structure": {"cell": {"a": 5.521, "c": 3.884}, "sites": [["Ta", "1a", 0, 0, 0], ["Fe", "1c", 0.5, 0.5, 0], ["Pd", "2f", 0, 0.5, 0], ["Pd", "4k", 0.2491, 0.2491, 0.5]], "relaxed_in": "r²SCAN", "starting_structure": "a calculated one from the Alexandria database"}, "values": {"log_moment_slope_with_log_volume": 0.17, "hydrostatic_bulk_modulus_GPa": 205}, "ground_state": {"method": "r²SCAN", "program": "dft", "energy_above_hull_meV_per_atom": 0, "magnetic_order": "antiferromagnetic"}, "notes_on_the_results": {"notes": ["With 2% less and more volume (steps of 0.02 in ln V), and the shape and atoms relaxed, in the same magnetic order, the pressure changes by +4.31 and −3.89 GPa, which is a bulk modulus of 205 GPa. Each 1% of volume changes a by 0.34% and c by 0.32%.", "The integral of the spin density's size, which is 0.50 μB per atom, changes by −0.35% when squeezed and by +0.32% when stretched, so d ln m/d ln V is 0.17.", "Its elastic constants didn't settle whether the structure is mechanically stable, and these results are for it with its symmetry kept."]}, "run_times": {"this_property": ["r²SCAN relaxation in a fixed cell, 7 runs (16 atoms, 8×8×8 k-mesh, spin-polarised): from 39 s (1 step) to 1.7 min (3 steps) on 16 vCPUs (AMD EPYC), summing to 7.5 min."]}}